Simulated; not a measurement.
{"title": "HF breaking the Ge–Ge back bond of (*Ge)₂(*GeH)Ge(OH), with H₂O as the proton's relay, on Ge(100)-(2×1), with one OH and one H on each dimer, and every OH on the same side of the row, at site 2", "sort": "cleavage of a back bond", "process": "chemical etching, by neutral molecules or atoms in a vacuum, with no ions, light or solvent", "equation": "(*Ge)₂(*GeH)Ge(OH) + HF(g) + H₂O(g) → (*Ge)(*GeH)GeF(OH) + *GeH + H₂O(g)", "notation": "A star marks an atom that is bound to the rest of the solid, a dot a dangling bond, and (g) one molecule or atom in the gas.", "surface": "Ge(100)-(2×1), with one OH and one H on each dimer, and every OH on the same side of the row.", "molecules": ["HF, hydrogen fluoride", "H₂O, water"], "series": [{"series": "A molecule breaks one of a surface atom's bonds (the proton's relay: H₂O; the surface: Ge(100)-(2×1), with one OH and one H on each dimer, and every OH on the same side of the row; the site: 2; the bond: to *Ge (a back bond); the atom's end groups: (OH); the atom's bonds to the solid: 3)", "what_changes": "the etchant", "here": "HF"}, {"series": "A molecule breaks one of a surface atom's bonds (the etchant: HF; the surface: Ge(100)-(2×1), with one OH and one H on each dimer, and every OH on the same side of the row; the site: 2; the bond: to *Ge (a back bond); the atom's end groups: (OH); the atom's bonds to the solid: 3)", "what_changes": "the proton's relay", "here": "H₂O"}, {"series": "A molecule breaks one of a surface atom's bonds (the etchant: HF; the proton's relay: H₂O; the surface: Ge(100)-(2×1), with one OH and one H on each dimer, and every OH on the same side of the row; the site: 2; the atom's end groups: (OH); the atom's bonds to the solid: 3; the kind of bond: one to the solid)", "what_changes": "the bond", "here": "to *Ge (a back bond)"}, {"series": "A molecule breaks one of a surface atom's bonds (the etchant: HF; the proton's relay: H₂O; the atom's end groups: (OH); the atom's bonds to the solid: 3; the kind of bond: one to the solid)", "what_changes": "the surface and its site, and where an atom has unlike bonds the one that breaks", "here": "Ge(100)-(2×1), with one OH and one H on each dimer, and every OH on the same side of the row; site 2; (*Ge)₂(*GeH)Ge(OH); bond to *Ge (a back bond)"}], "method": {"slab": "The slab was cut from the bulk crystal, with 7 atomic layers and an H-capped back. The lowest 2 layers and their H are held. The best arrangements from annealing with the learned potential PET-MAD-S were at most 0.01 eV lower in DFT. For this record DFT relaxed all but the 32 held atoms of the slab's 84 (Ge₅₆H₂₄O₄), in a periodic cell of 11.31 by 11.31 Å at 90° (1.28 nm²) that is 27.5 Å high. The cell's sides and the held atoms' places were set beforehand, with our DFT code, another plane-wave PAW code.", "dft": "Plane-wave PAW DFT in VASP 6.6.1, with a cutoff of 500 eV, a 2×2 mesh of k-points shifted from Γ by 0.5 and 0.5 of a step, Gaussian smearing of 0.01 eV and a dipole correction. Each gas is one molecule in a box, at the same cutoff. The PAW datasets are VASP's F_GW_new, Ge_GW, Ge_d, H_GW and O_GW_new, whose projectors are applied in real space on slabs. Of an element's two, the one with the d shell as valence is for its atoms in the bonds that the search named, those that leave, those bound to N, O or F before the step, and a gas's. Structures were converged on r²SCAN+rVV10's own forces, to 0.045 eV/Å unless a doubt says otherwise, by our optimiser, in which a learned potential only chooses the next point. Each energy is then a single point from a fresh start, with its total moment held at a whole number. Where a closed shell on a slab had orbitals that polarise easily, or a narrow gap, a start with opposed moments was tried too, and a triplet if that won, if the gap was narrow or, in r²SCAN+rVV10, if one atom had filled and empty levels close together. A molecule with a small gap was tried at other total moments. Other methods began from r²SCAN+rVV10's moments, and on a slab kept an open shell's total. The lowest state is given, and that search can miss a lower one. The values in HSE06-D3(BJ), rev-vdW-DF2 and RPBE are such single points on r²SCAN+rVV10's structures, and not those methods' own minima or saddles. RPBE has no dispersion term, so can put a state that dispersion binds, as it does a large adsorbed molecule, far too high. Short launches in RPBE start each run, seed its spins, and print the charges of r²SCAN+rVV10's orbitals, which they then hold still. Their energies and forces, of which VASP can warn, aren't used. HSE06's exact exchange is on VASP's coarser grid (PRECFOCK = Fast), which by an estimate puts about 1% of such cases off by 0.02 to 0.05 eV, or over 10% of a small value.", "search": "Paths were searched with the potential PET-MAD (PET-MAD-S 1.6, learned from r²SCAN without spin), with D3(BJ) added. From 2 choices of reacting atoms it relaxed 179 poses with the bonds half made, tried to climb from 28 of them to saddles, and drove the bonds from 42 other starts, and found 1 path. 2 of the lowest paths were then tried in DFT. Each saddle has a negative curvature in DFT, and was followed down on both sides. A lower path, or another reaction altogether, may exist. Any barrier between the gas and the path's start wasn't searched for in DFT. Beside those counts, a second search from 40 new starts, with another learned potential, offered DFT one further path. The lowest product was also sought by a second search, from new starts. Adsorbed forms were then sought again, by 236 relaxations on PET-MAD, this time also keeping those in which a proton passes to a base. DFT relaxed 1 of the new forms, which gave the adsorbed complex. ", "zero_point_terms": "They are harmonic, from the vibrations of 17 atoms at and around the reacting bonds, with all the others held. DFT's are from central differences of 0.03 Å, which soften the turning of an X–H, so that a free H₂'s or HF's reads up to about 200i cm⁻¹. "}, "known_errors": ["Where 17 saddles from the same search were set against experiments, mostly for small molecules on silicon and metals, r²SCAN+rVV10's energy from the gas was off by 0.38 eV on average (70% of their mean size), and too low in 16. Against seven measured activation energies of eliminations from silanes, halodisilanes and germanes in the gas, r²SCAN+rVV10 with zero-point terms was off by 0.18 eV on average (8%), and missed our mark on the changes between like reactions (0.28 eV off, or about 100% of their mean size). On those molecules ωB97M-V (7%) and CCSD(T) (5%) met our marks. The highest step of one atom's removal didn't predict the measured activation energies of eight whole etches of Si and SiO₂, and missed our mark. Three of those, all by halogens or their atoms, had a stage for which no path to a stable product was found, and the other five were off by 0.8 eV on average (about 80%). These checks, and any counts of repeated searches, are from calculations in our DFT code, another code. The quickest 26 of 28 steps that were searched afresh in both codes had the same sort of outcome, though in one a search found only a part of the path. Their r²SCAN+rVV10 barriers and other energies differed by a mean 0.018 eV (under 2%), and by at most 0.05 eV but for two reaction energies (0.13 and 0.28 eV), whose searches probably found different products. The other 2 weren't compared.", "In a random 44 steps with a whole barrier, a harder search from another seed moved that by a mean 0.04 eV (3%), and lowered no highest saddle by over 0.05 eV, but in two it found only a barrier 0.3 or 0.5 eV (5 or 48%) higher. Of eight with a partial or stray path, it lowered one by 1.05 eV (75% of those barriers' mean). Of 11 with no barrier, it gave a saddle in one. ", "Energies are electronic ones, extrapolated to no smearing, with no zero-point, thermal or entropy terms and no spin–orbit coupling. They hold for this slab and coverage, and the slab's size wasn't varied for this case.", "A lower adsorbed form may still lie nearby. "], "reacting_bonds": {"mechanism_searched": "The reacting Ge atom gains F, and the Ge atom from which it parts gains H. The proton goes by way of H₂O, which takes it and gives up one of its own.", "site_and_mechanism": "by a relay", "bonds_to_form": ["Ge49–F85", "O87–H86", "Ge41–H88"], "bonds_to_break": ["F85–H86", "O87–H88", "Ge49–Ge41"]}, "outcome": "Two saddles were found on the path. On the way other bonds change, and later change back (in intermediate 1, O83–H89 formed, and O87–H89 parted). A proton is held on the way by the surface's own O, so the surface helps this path as a base or a relay would. ", "values": [{"quantity": "barrier", "definition": "The energy of saddle 2 less that of the adsorbed complex. It's the path's largest rise from a minimum to a later saddle. The path itself starts 0.25 eV above the latter, and no barrier between those two was calculated.", "eV": {"r²SCAN+rVV10": 1.73, "HSE06-D3(BJ)": 1.98, "rev-vdW-DF2": 1.68, "RPBE": 1.83}, "agreement": "The slab's 3 methods with dispersion span 0.30 eV, or 17% of r²SCAN+rVV10's value.", "zero_point_term_to_add_eV": {"r²SCAN+rVV10": -0.15}}, {"quantity": "saddle's energy from the gas", "definition": "The energy of saddle 2 less that of the reactants apart. It's negative where the saddle lies below the gas's level.", "eV": {"r²SCAN+rVV10": 0.11, "HSE06-D3(BJ)": 0.51, "rev-vdW-DF2": 0.14, "RPBE": 1.06}, "agreement": "The slab's 3 methods with dispersion agree on the sign, and span 0.40 eV, or 364% of r²SCAN+rVV10's value. RPBE, without dispersion, has the same sign as r²SCAN+rVV10.", "zero_point_term_to_add_eV": {"r²SCAN+rVV10": 0.06}}, {"quantity": "reverse barrier", "definition": "The energy of saddle 2 less that of the path's end. It's the largest such rise on the way back from the path's end.", "eV": {"r²SCAN+rVV10": 0.81, "HSE06-D3(BJ)": 0.91, "rev-vdW-DF2": 0.69, "RPBE": 0.78}, "agreement": "The slab's 3 methods with dispersion span 0.22 eV, or 27% of r²SCAN+rVV10's value.", "zero_point_term_to_add_eV": {"r²SCAN+rVV10": -0.04}}, {"quantity": "adsorption energy", "definition": "The energy of the adsorbed complex less that of the reactants apart. It's negative where the gas binds, before it reacts. Only places near the reacting sites were searched.", "eV": {"r²SCAN+rVV10": -1.62, "HSE06-D3(BJ)": -1.48, "rev-vdW-DF2": -1.54, "RPBE": -0.77}, "agreement": "The slab's 3 methods with dispersion agree on the sign, and span 0.14 eV, or 9% of r²SCAN+rVV10's value. RPBE, without dispersion, has the same sign as r²SCAN+rVV10.", "zero_point_term_to_add_eV": {"r²SCAN+rVV10": 0.2}}, {"quantity": "reaction energy", "definition": "The energy of the products apart less that of the reactants apart. It's negative where the step releases energy. The surface after was relaxed from this path's end, and may not be in its lowest form.", "eV": {"r²SCAN+rVV10": -0.05, "HSE06-D3(BJ)": 0.18, "rev-vdW-DF2": 0.04, "RPBE": 0.41}, "agreement": "The slab's 3 methods with dispersion disagree on the sign, and span 0.23 eV. RPBE, without dispersion, has the opposite sign to r²SCAN+rVV10.", "zero_point_term_to_add_eV": {"r²SCAN+rVV10": 0.0}}, {"quantity": "reaction energy to the lowest product found", "definition": "The same equation's energy, to the lowest product of a separate search over sites and conformers, which a learned potential proposed and DFT relaxed. No path to that product is given. This case's series take this value. Its route or site: by a relay. In it Ge42 is bonded to H88, Ge37, Ge50 and Ge34; Ge49 is bonded to O73, F85, Ge52 and Ge41; F85 is bonded to Ge49; H88 is bonded to Ge42.", "eV": {"r²SCAN+rVV10": -0.19, "HSE06-D3(BJ)": 0.07, "rev-vdW-DF2": -0.11, "RPBE": 0.31}, "agreement": "The slab's 3 methods with dispersion disagree on the sign, and span 0.26 eV, or 137% of r²SCAN+rVV10's value. RPBE, without dispersion, has the opposite sign to r²SCAN+rVV10."}, {"quantity": "reaction energy before anything leaves", "definition": "The energy of the path's end less that of the reactants apart.", "eV": {"r²SCAN+rVV10": -0.7, "HSE06-D3(BJ)": -0.4, "rev-vdW-DF2": -0.55, "RPBE": 0.28}, "agreement": "The slab's 3 methods with dispersion agree on the sign, and span 0.30 eV, or 43% of r²SCAN+rVV10's value. RPBE, without dispersion, has the opposite sign to r²SCAN+rVV10.", "zero_point_term_to_add_eV": {"r²SCAN+rVV10": 0.1}}, {"quantity": "desorption energy of what leaves", "definition": "The energy of the products apart less that of the path's end. It includes the surface's relaxation afterwards, and no barrier to it was searched for.", "eV": {"r²SCAN+rVV10": 0.65, "HSE06-D3(BJ)": 0.59, "rev-vdW-DF2": 0.59, "RPBE": 0.12}, "agreement": "The slab's 3 methods with dispersion agree on the sign, and span 0.06 eV, or 9% of r²SCAN+rVV10's value. RPBE, without dispersion, has the same sign as r²SCAN+rVV10.", "zero_point_term_to_add_eV": {"r²SCAN+rVV10": -0.1}}], "rate_constants": {"about": "log₁₀ of rates in s⁻¹ over one saddle at one site, by harmonic transition-state theory. Each takes its method's energies, and r²SCAN+rVV10's quantum vibrations of the atoms that the zero-point terms cover, with those under 50 cm⁻¹ raised to that. The spread is that of the methods with dispersion. It isn't the whole error, since tunnelling, other paths, anharmonic motion and the other atoms' entropy are left out. None is given where a barrier is too low for the theory, or from a molecule that the method binds by under 3kT. They haven't been checked against measurements, and aren't rates of growth or etching.", "tables": [{"of": "From the adsorbed complex over saddle 2. The molecule can desorb instead, so this doesn't rank gases by how readily they react.", "rates": [{"celsius": 25, "log10_per_second": {"r²SCAN+rVV10": -14.0, "HSE06-D3(BJ)": -18.3, "rev-vdW-DF2": -13.1, "RPBE": -15.6}, "spread_in_decades": 5.2}, {"celsius": 250, "log10_per_second": {"r²SCAN+rVV10": -2.3, "HSE06-D3(BJ)": -4.7, "rev-vdW-DF2": -1.7, "RPBE": -3.2}, "spread_in_decades": 3.0}, {"celsius": 600, "log10_per_second": {"r²SCAN+rVV10": 4.0, "HSE06-D3(BJ)": 2.6, "rev-vdW-DF2": 4.4, "RPBE": 3.5}, "spread_in_decades": 1.8}]}, {"of": "Backwards from the path's end over saddle 2. The molecule can desorb instead, so this doesn't rank gases by how readily they react.", "rates": [{"celsius": 25, "log10_per_second": {"r²SCAN+rVV10": -0.8, "HSE06-D3(BJ)": -2.3, "rev-vdW-DF2": 1.4, "RPBE": null}, "spread_in_decades": 3.7}, {"celsius": 250, "log10_per_second": {"r²SCAN+rVV10": 4.8, "HSE06-D3(BJ)": 3.9, "rev-vdW-DF2": 6.0, "RPBE": null}, "spread_in_decades": 2.1}, {"celsius": 600, "log10_per_second": {"r²SCAN+rVV10": 7.8, "HSE06-D3(BJ)": 7.2, "rev-vdW-DF2": 8.5, "RPBE": null}, "spread_in_decades": 1.3}]}]}, "notes": ["Where two minima follow each other on the path, the saddle between them wasn't located. They can differ in conformation or in bonding.", "No saddle was located between intermediate 1 and intermediate 2. But a chain of 11 DFT points joins them, in steps of at most 0.45 Å for an atom and 0.15 Å for a bond, and in r²SCAN+rVV10 its top lies at -0.81 eV, against +0.11 eV for saddle 2."], "states": {"about": "All of these are r²SCAN+rVV10's, unless a key names another method. An atom's number is its place in the cell, and a bonded neighbour is any atom within about 1.3 times the sum of the covalent radii, which at a saddle can be a mere contact. Energies count from the surface before the step, with any arriving gas far away. An imaginary wavenumber is from DFT's curvature along a direction that the optimiser's model gave, so its size is roughly a lower limit. Stiff vibrations are the harmonic ones above 1300 cm⁻¹, of the atoms around the reacting bonds alone. A slab's gap and edges are those of the whole thin slab at its k-points, surface states and underside included, so they aren't the material's own. Those points omit Γ, so they can overstate even the slab's gap, and serve only to compare states. Where a molecule has no bound empty level, its LUMO is a state of its box. The dipole is the whole cell's, and is positive where its positive end is on top. Bader's charges are left out where their basins were doubtful, and on a slab with covalent bonds between like atoms, where their signs can mislead. Hirshfeld's are on another scale, and are usually several times smaller. ", "in_order": [{"state": "the surface before the step", "is": "a minimum", "lengths_Å": {"Ge49–Ge41": 2.45}, "stiff_vibrations_per_cm": [2085, 3759, 3761], "bonded_neighbours_Å": {"Ge41": "Ge56 2.44, Ge49 2.45, Ge36 2.45, Ge33 2.47", "Ge49": "O73 1.80, Ge42 2.44, Ge41 2.45, Ge52 2.52"}, "hirshfeld_charges_e": {"Ge41": -0.01, "Ge49": 0.17}, "gap_eV": {"r²SCAN+rVV10": 1.4, "HSE06-D3(BJ)": 1.77}, "band_edges_from_the_vacuum_eV": {"r²SCAN+rVV10": {"highest_filled": -5.08, "lowest_empty": -3.68}, "HSE06-D3(BJ)": {"highest_filled": -5.31, "lowest_empty": -3.54}}, "dipole_e_Å": -0.15}, {"state": "the first arriving gas", "is": "a molecule of HF", "lengths_Å": {"F85–H86": 0.92}, "stiff_vibrations_per_cm": [4055], "bonded_neighbours_Å": {"F85": "H86 0.92", "H86": "F85 0.92"}, "hirshfeld_charges_e": {"F85": -0.22, "H86": 0.22}, "homo_lumo_gap_eV": {"r²SCAN+rVV10": 9.72, "HSE06-D3(BJ)": 10.73}}, {"state": "the second arriving gas", "is": "a molecule of H₂O", "lengths_Å": {"O87–H88": 0.96}, "stiff_vibrations_per_cm": [1629, 3778, 3882], "bonded_neighbours_Å": {"O87": "H88 0.96, H89 0.96", "H88": "O87 0.96"}, "hirshfeld_charges_e": {"O87": -0.31, "H88": 0.15}, "homo_lumo_gap_eV": {"r²SCAN+rVV10": 7.19, "HSE06-D3(BJ)": 7.95}}, {"state": "the adsorbed complex", "is": "a minimum off the path, the lowest that was found with the gas whole, which may lie at another site", "energy_eV": -1.62, "lengths_Å": {"O87–H86": 3.34, "F85–H86": 1.0, "O87–H88": 0.96, "H86–O73": 1.43, "O87–H74": 1.69}, "stiff_vibrations_per_cm": [1312, 1650, 2092, 2477, 3191, 3332, 3696, 3816], "bonded_neighbours_Å": {"O73": "H74 0.99, Ge49 1.83", "H74": "O73 0.99", "F85": "H86 1.00", "H86": "F85 1.00", "O87": "H88 0.96, H89 0.99", "H88": "O87 0.96"}, "hirshfeld_charges_e": {"O73": -0.26, "H74": 0.1, "F85": -0.21, "H86": 0.11, "O87": -0.24, "H88": 0.17}, "gap_eV": {"r²SCAN+rVV10": 1.38, "HSE06-D3(BJ)": 1.75}, "dipole_e_Å": -0.18}, {"state": "the path's start", "is": "a minimum", "energy_eV": -1.37, "lengths_Å": {"Ge49–F85": 3.26, "O87–H86": 1.37, "Ge41–H88": 4.82, "F85–H86": 1.02, "O87–H88": 0.97, "Ge49–Ge41": 2.47}}, {"state": "saddle 1", "is": "a saddle", "energy_eV": -0.84, "lengths_Å": {"Ge49–F85": 2.16, "O87–H86": 1.02, "Ge41–H88": 4.12, "F85–H86": 1.52, "O87–H88": 0.97, "Ge49–Ge41": 2.47}, "angles_deg": {"H86–F85–Ge49": 113, "Ge41–Ge49–F85": 77, "F85–H86–O87": 179, "H88–O87–H86": 107, "O87–H88–Ge41": 55, "Ge49–Ge41–H88": 86}, "stiff_vibrations_per_cm": [1571, 1658, 1990, 2061, 2825, 3470, 3707, 3722], "bonded_neighbours_Å": {"Ge41": "Ge56 2.44, Ge36 2.46, Ge49 2.47, Ge33 2.48", "Ge49": "O73 1.81, F85 2.16, Ge42 2.45, Ge41 2.47, Ge52 2.60", "F85": "Ge49 2.16", "H86": "O87 1.02", "O87": "H88 0.97, H86 1.02", "H88": "O87 0.97"}, "hirshfeld_charges_e": {"Ge41": 0.0, "Ge49": 0.22, "F85": -0.28, "H86": 0.1, "O87": -0.22, "H88": 0.13}, "gap_eV": {"r²SCAN+rVV10": 1.38, "HSE06-D3(BJ)": 1.75}, "dipole_e_Å": -0.11, "other_bonds_since_the_reactants": "O83–H89 formed, and O87–H89 parted"}, {"state": "intermediate 1", "is": "a minimum", "energy_eV": -0.85, "lengths_Å": {"Ge49–F85": 2.03, "O87–H86": 1.0, "Ge41–H88": 4.11, "F85–H86": 1.59, "O87–H88": 0.97, "Ge49–Ge41": 2.5}, "other_bonds_since_the_reactants": "O83–H89 formed, and O87–H89 parted"}, {"state": "intermediate 2", "is": "a minimum", "energy_eV": -0.94, "lengths_Å": {"Ge49–F85": 2.0, "O87–H86": 1.0, "Ge41–H88": 3.84, "F85–H86": 1.58, "O87–H88": 0.96, "Ge49–Ge41": 2.51}, "other_bonds_since_the_reactants": "O83–H89 formed, and O87–H89 parted"}, {"state": "saddle 2", "is": "a saddle", "energy_eV": 0.11, "lengths_Å": {"Ge49–F85": 1.8, "O87–H86": 0.98, "Ge41–H88": 1.74, "F85–H86": 1.73, "O87–H88": 1.35, "Ge49–Ge41": 3.42}, "angles_deg": {"H86–F85–Ge49": 127, "Ge41–Ge49–F85": 80, "F85–H86–O87": 140, "H88–O87–H86": 94, "O87–H88–Ge41": 153, "Ge49–Ge41–H88": 61}, "imaginary_wavenumber_per_cm": 871, "stiff_vibrations_per_cm": [1376, 1653, 2067, 3061, 3538, 3768, 3771], "bonded_neighbours_Å": {"Ge41": "H88 1.74, Ge56 2.44, Ge33 2.45, Ge36 2.46", "Ge49": "F85 1.80, O73 1.83, Ge52 2.48, Ge42 2.52", "F85": "Ge49 1.80", "H86": "O87 0.98", "O87": "H86 0.98, H89 1.00", "H88": "Ge41 1.74"}, "hirshfeld_charges_e": {"Ge41": -0.04, "Ge49": 0.3, "F85": -0.22, "H86": 0.14, "O87": -0.17, "H88": 0.02}, "gap_eV": {"r²SCAN+rVV10": 1.32, "HSE06-D3(BJ)": 1.69}, "dipole_e_Å": -0.01}, {"state": "the path's end", "is": "a minimum", "energy_eV": -0.7, "lengths_Å": {"Ge49–F85": 1.78, "O87–H86": 0.97, "Ge41–H88": 1.54, "F85–H86": 1.91, "O87–H88": 2.94, "Ge49–Ge41": 3.64}, "stiff_vibrations_per_cm": [1674, 2058, 2075, 3591, 3718, 3747, 3772], "bonded_neighbours_Å": {"Ge41": "H88 1.54, Ge33 2.43, Ge56 2.44, Ge36 2.44", "Ge49": "F85 1.78, O73 1.82, Ge52 2.49, Ge42 2.50", "F85": "Ge49 1.78", "H86": "O87 0.97", "O87": "H86 0.97, H89 0.97", "H88": "Ge41 1.54"}, "hirshfeld_charges_e": {"Ge41": 0.05, "Ge49": 0.32, "F85": -0.22, "H86": 0.11, "O87": -0.29, "H88": -0.08}, "gap_eV": {"r²SCAN+rVV10": 1.4, "HSE06-D3(BJ)": 1.77}, "dipole_e_Å": -0.17}, {"state": "the surface after the step", "is": "a minimum", "lengths_Å": {"Ge49–F85": 1.76, "Ge41–H88": 1.53, "Ge49–Ge41": 3.64}, "stiff_vibrations_per_cm": [2070, 2077, 3748, 3775], "bonded_neighbours_Å": {"Ge41": "H88 1.53, Ge33 2.44, Ge36 2.44, Ge56 2.44", "Ge49": "F85 1.76, O73 1.82, Ge52 2.49, Ge42 2.51", "F85": "Ge49 1.76", "H88": "Ge41 1.53"}, "hirshfeld_charges_e": {"Ge41": 0.05, "Ge49": 0.33, "F85": -0.24, "H88": -0.08}, "gap_eV": {"r²SCAN+rVV10": 1.4, "HSE06-D3(BJ)": 1.77}, "band_edges_from_the_vacuum_eV": {"r²SCAN+rVV10": {"highest_filled": -5.23, "lowest_empty": -3.83}, "HSE06-D3(BJ)": {"highest_filled": -5.47, "lowest_empty": -3.7}}, "dipole_e_Å": -0.25}, {"state": "the leaving gas", "is": "a molecule of H₂O", "lengths_Å": {"O87–H86": 0.96}, "stiff_vibrations_per_cm": [1637, 3785, 3888], "bonded_neighbours_Å": {"H86": "O87 0.96", "O87": "H86 0.96, H89 0.96"}, "hirshfeld_charges_e": {"H86": 0.15, "O87": -0.31}, "homo_lumo_gap_eV": {"r²SCAN+rVV10": 7.19, "HSE06-D3(BJ)": 7.95}}]}, "structures": {"about": "Positions in Å of the reacting groups and the atoms that hold them, with the vacuum along +z. The minima and saddles are r²SCAN+rVV10's. The slab is periodic in its plane, so two bonded atoms may be printed a cell apart.", "the path's start": "Ge33 2.83 5.66 12.77; Ge36 5.62 2.85 12.52; Ge41 4.31 4.20 14.14; Ge42 7.15 6.98 13.95; Ge49 6.27 5.14 15.31; Ge52 8.00 3.33 15.30; Ge56 3.33 2.22 15.24; O73 6.09 5.71 17.00; O83 2.63 2.42 16.93; F85 3.47 6.23 16.57; H86 2.88 5.63 17.15; O87 2.11 4.78 17.91; H88 1.18 4.96 17.72; H89 2.28 3.85 17.58", "saddle 1": "Ge33 2.83 5.66 12.75; Ge36 5.67 2.82 12.50; Ge41 4.34 4.19 14.06; Ge42 7.13 6.99 14.01; Ge49 6.09 5.29 15.43; Ge52 7.91 3.42 15.37; Ge56 3.37 2.20 15.08; O73 6.39 5.60 17.18; O83 2.66 2.58 16.86; F85 4.31 6.42 15.91; H86 3.25 5.59 16.63; O87 2.56 5.04 17.12; H88 1.70 5.46 16.96; H89 2.54 3.64 17.00", "saddle 2": "Ge33 2.81 5.60 12.66; Ge36 5.71 2.91 12.56; Ge41 4.33 4.29 14.06; Ge42 7.19 7.01 14.17; Ge49 7.04 5.22 15.93; Ge52 8.23 3.12 15.36; Ge56 3.33 2.33 15.12; O73 8.24 5.97 17.10; O83 2.80 2.96 16.78; F85 5.82 4.97 17.23; H86 4.18 5.52 17.22; O87 3.38 5.51 16.64; H88 4.09 5.17 15.54; H89 2.99 4.60 16.82", "the path's end": "Ge33 2.77 5.66 12.66; Ge36 5.66 2.85 12.48; Ge41 4.19 4.15 13.92; Ge42 7.22 7.05 14.16; Ge49 6.99 5.32 15.94; Ge52 8.17 3.19 15.37; Ge56 3.35 2.29 15.25; O73 8.07 6.03 17.22; O83 2.77 2.81 16.89; F85 5.56 5.13 16.99; H86 3.75 5.66 16.68; O87 2.82 5.58 16.40; H88 5.15 5.09 14.67; H89 2.59 4.70 16.73"}, "run_times": ["search for the step's paths with the learned potential PET-MAD and D3(BJ) (89 atoms): 8,279 s on 16 vCPUs (Intel Xeon).", "starts for a second search with the learned potential PET-MAD and D3(BJ) (89 atoms): 335 s on 8 vCPUs (AMD EPYC).", "searches for saddles and their ends with a learned potential, and not DFT (89 atoms): 185 s on one shared H100.", "single points on a second search's paths with the learned potential PET-MAD and D3(BJ) (89 atoms): 158 s on 4 vCPUs (AMD EPYC).", "search for the lowest product with the learned potential PET-MAD and D3(BJ), 2 runs (86 to 89 atoms): 224 to 306 s each on 16 vCPUs (AMD EPYC).", "first guesses at the step's saddles with the learned potential PET-MAD and D3(BJ) (86 atoms): 256 s on 16 vCPUs (AMD EPYC).", "relaxations with a learned potential, and not DFT (86 atoms): 36 s on one shared H100.", "checks of the proposed structures with the learned potential PET-MAD and D3(BJ) (86 atoms): 24 s on 8 vCPUs (Intel Xeon).", "search for adsorbed complexes with the learned potential PET-MAD and D3(BJ), 4 runs (89 atoms): 417 to 806 s each on 16 vCPUs (AMD EPYC, Intel Xeon).", "single points of a molecule or a capped cluster in HSE06-D3(BJ), ωB97M-V, r²SCAN+rVV10, in a triple-zeta basis, in PySCF, 2 runs (2 to 3 atoms): 10 to 12 s each on 8 vCPUs (AMD EPYC)."]}